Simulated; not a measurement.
{"formula": "MgSb3", "space_group": "Cmcm", "property": "relaxed structure and formation energy", "method": {"name": "r²SCAN+rVV10", "program": "dft"}, "notes": ["The values with spin–orbit coupling rest on a further run, with no atom moved. All the others leave it out.", "The hull is built from a list of measured and predicted phases of these elements, in the same method. Most of those were relaxed by a learned potential and then loosely by DFT, which in a few left the potential's cell as it was.", "The states at the Fermi level are averaged over about 0.1 eV.", "A label such as Sb1 counts that element's sites, in the structure's order.", "The formation energy is relative to hcp Mg and rhombohedral Sb."], "structure": {"cell": {"a": 8.823, "b": 8.726, "c": 5.832}, "sites": [["Mg", "4c", 0, 0.2316, 0.25], ["Sb", "4c", 0, 0.7289, 0.25], ["Sb", "8g", 0.2349, 0.9538, 0.25]], "relaxed_in": "r²SCAN+rVV10", "before_relaxation": {"source": "a calculated one from the Alexandria database", "space_group": "Cmcm", "cell": {"a": 8.402, "b": 8.88, "c": 6.043}, "sites": [["Mg", "4c", 0, 0.2441, 0.25], ["Sb", "4c", 0, 0.7024, 0.25], ["Sb", "8g", 0.2246, 0.971, 0.25]]}}, "values": {"formation_energy_eV_per_atom": -0.08, "energy_above_hull_meV_per_atom": 125, "cohesive_energy_eV_per_atom": 2.63, "band_gap_eV": 0.0, "states_at_fermi_level_per_eV_per_atom": 0.56, "unenhanced_sommerfeld_coefficient_mJ_per_K2_per_mol_of_atoms": 1.31, "density_g_per_cm3": 5.76, "volume_Å3_per_atom": 28.06, "magnetic_order": "none", "formation_energy_with_spin_orbit_eV_per_atom": -0.085, "band_gap_with_spin_orbit_eV": 0.0, "states_at_fermi_level_with_spin_orbit_per_eV_per_atom": 0.54, "dimensions_of_bonding": 3, "is_polar": false, "nearest_neighbours_Å": {"Sb–Sb": 2.85, "Mg–Sb": 2.94}, "neighbours": {"Mg": "6 Sb (2 at 2.94, 2 at 3.04 and 2 at 3.19 Å) [octahedron, angles 81 to 101°]", "Sb1": "4 Sb (2 at 2.85 and 2 at 3.35 Å) and 2 Mg at 2.94 Å", "Sb2": "4 Sb (1 at 2.85, 2 at 3.03 and 1 at 3.35 Å) and 2 Mg at 3.04 and 3.19 Å"}, "lowest_mixture_of_other_formulas": [{"formula": "Sb", "share_of_atoms": 0.583}, {"formula": "Mg3Sb2", "space_group": "Ia-3", "share_of_atoms": 0.417, "formation_energy_eV_per_atom": -0.492, "structure_is_from": "the Materials Project"}], "energy_above_that_mixture_meV_per_atom": 125}, "notes_on_the_results": {"notes": ["DFT reaches this structure both by itself and after a learned potential has taken the relaxation's first steps. No distortion of lower symmetry was looked for, except any that an order of spins or orbitals brings, so the crystal may be unstable against one.", "The Mg₃Sb₂ in the mixture lies 7 meV per atom below its usual form, which is in space group P-3m1 (COD 1539534).", "Another structure of this formula, one built by analogy with a form of BaSb₃, in space group C2/m, lies 14 meV per atom above the crystal.", "No moments survive from a start with parallel spins."], "on_the_method": {"known_error": "On compounds with a large volume per atom in our tests, it missed measured formation enthalpies by 0.06 eV per atom and volumes by 1.7% on average. Its competing phases and elements may have used any of our builds. Put on one zero, their energies agreed within 0.13 meV per atom in nine of ten, but about one magnetic run in fifty ended in another state."}}, "run_times": {"relaxation_and_ground_state": ["The learned potential PET-MAD, first guess at the structure, which DFT may not use (8 atoms): 16 s on 4 vCPUs (AMD EPYC).", "r²SCAN+rVV10 single point, 8 runs (8 atoms): from 9 s (128 k-points, light settings) to 25 s (384 k-points) on 4 vCPUs (Intel Xeon), summing to 2.1 min.", "r²SCAN+rVV10 relaxation, 5 runs (8 atoms): from 7 s (105 k-points, 5 steps) to 21 s (384 k-points, 7 steps) on 16 vCPUs, summing to 66 s.", "r²SCAN+rVV10 single point with band energies (8 atoms, 200 k-points, bands at 180 k-points): 12 s on 16 vCPUs (Intel Xeon).", "r²SCAN+rVV10 single point with density of states (8 atoms, 108 k-points, 864-point k-mesh for the density of states): 7 s on 16 vCPUs (AMD EPYC).", "r²SCAN+rVV10+SOC single point with density of states (8 atoms, 108 k-points, 864-point k-mesh for the density of states): 30 s on 16 vCPUs (Intel Xeon).", "Together these used 40 vCPU-minutes."]}}